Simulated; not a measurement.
{"formula": "CsCdIrBr6", "space_group": "P312", "property": "relaxed structure and formation energy", "method": {"name": "r²SCAN+rVV10", "program": "dft"}, "notes": ["A learned potential took the relaxation's first steps, and DFT finished it. No distortion of lower symmetry was looked for, except any that an order of spins or orbitals brings, so the crystal may be unstable against one.", "The values with spin–orbit coupling rest on a further run, with no atom moved. All the others leave it out.", "The hull is built from a list of measured and predicted phases of these elements, in the same method. Most of those were relaxed by a learned potential and then loosely by DFT, which in a few left the potential's cell as it was.", "In our tests the cohesive energies of 22 transition metals missed by 0.4 eV per atom on average, and a compound carries its elements' errors in proportion.", "The formation energy is relative to bcc Cs, hcp Cd, fcc Ir and solid Br₂.", "Our list of phases has no other structure of this formula, so none was compared.", "In our tests on compounds of Rh, Ir, Pd, Pt or Au with oxygen or a halogen, the gap in r²SCAN+rVV10 was typically 30 to 50% narrower than HSE06's, which may itself be too wide.", "With spin–orbit coupling a gap in r²SCAN+rVV10 is usually too narrow, so it needn't be nearer the real one than the gap without."], "values": {"formation_energy_eV_per_atom": -0.942, "energy_above_hull_meV_per_atom": 61, "cohesive_energy_eV_per_atom": 3.01, "band_gap_eV": 2.35, "gap_is_direct": false, "least_direct_gap_eV": 2.38, "density_g_per_cm3": 4.71, "volume_Å3_per_atom": 35.94, "magnetic_order": "none", "formation_energy_with_spin_orbit_eV_per_atom": -0.94, "band_gap_with_spin_orbit_eV": 2.16, "least_direct_gap_with_spin_orbit_eV": 2.16, "dimensions_of_bonding": 3, "is_polar": false, "nearest_neighbours_Å": {"Ir–Br": 2.49, "Cd–Br": 2.76, "Cs–Br": 3.56}, "neighbours": {"Cs": "6 Br at 3.56 Å", "Cd": "6 Br at 2.76 Å [CdBr₆ octahedron, angles 78 to 95°]", "Ir": "6 Br at 2.49 Å [IrBr₆ octahedron]", "Br": "1 Ir at 2.49 Å, 1 Cd at 2.76 Å (Ir–Br–Cd 97°) and 1 Cs at 3.56 Å"}, "shortest_distances_of_other_pairs_Å": {"Cd–Ir": 3.93}, "lowest_mixture_of_other_formulas": [{"formula": "CsCdBr3", "space_group": "P6_3/mmc", "share_of_atoms": 0.556, "formation_energy_eV_per_atom": -1.498, "structure_is_from": "the Materials Project"}, {"formula": "IrBr3", "space_group": "C2/m", "share_of_atoms": 0.444, "formation_energy_eV_per_atom": -0.386, "structure_is_from": "the Materials Project"}], "energy_above_that_mixture_meV_per_atom": 61}, "structure": {"cell": {"a": 6.804, "c": 8.066}, "sites": [["Cs", "1a", 0, 0, 0], ["Cd", "1d", "1/3", "2/3", 0.5], ["Ir", "1f", "2/3", "1/3", 0.5], ["Br", "6l", 0.3746, 0.0307, 0.6808]], "relaxed_in": "r²SCAN+rVV10", "before_relaxation": {"source": "a calculated one from the Alexandria database", "space_group": "P312", "cell": {"a": 7, "c": 8.132}, "sites": [["Cs", "1a", 0, 0, 0], ["Cd", "1d", "1/3", "2/3", 0.5], ["Ir", "1f", "2/3", "1/3", 0.5], ["Br", "6l", 0.3818, 0.0337, 0.6793]]}}, "notes_on_the_results": {"notes": ["Through its 6 Br, Cd shares edges with 3 Ir. Through its 6 Br, Ir shares edges with 3 Cd. That count leaves out Cs.", "No moments survive from a start with parallel spins.", "The band gap is indirect, from M to a point near k = (0.42, −0.21, 0.39). The least direct gap lies at a point near k = (0.44, −0.22, 0.32). Here k is in the reciprocal axes of the conventional cell."], "on_the_method": {"known_error": "On compounds with a large volume per atom in our tests, it missed measured formation enthalpies by 0.06 eV per atom and volumes by 1.7% on average. Its competing phases and elements may have used any of our builds. Put on one zero, their energies agreed within 0.13 meV per atom in nine of ten, but about one magnetic run in fifty ended in another state."}}, "run_times": {"relaxation_and_ground_state": ["The learned potential PET-MAD, first guess at the structure, which DFT may not use (9 atoms): 13 s on 4 vCPUs (Intel Xeon).", "r²SCAN+rVV10 single point, 2 runs (9 atoms): 6 s (3×3×3 k-mesh) and 14 s (48 k-points, spin-polarised) on 4 vCPUs (Intel Xeon).", "r²SCAN+rVV10 relaxation (9 atoms, 48 k-points, 6 steps): 20 s on 4 vCPUs (Intel Xeon).", "r²SCAN+rVV10 relaxation (9 atoms, 150 k-points, 2 steps): 17 s on 16 vCPUs (Intel Xeon).", "r²SCAN+rVV10 single point with band energies, 3 runs (9 atoms, 48 k-points): from 17 s (bands at 21 k-points) to 25 s (bands at 40 k-points) on 4 vCPUs (Intel Xeon), summing to 61 s.", "r²SCAN+rVV10 single point with band energies (9 atoms, 48 k-points, bands at 52 k-points): 11 s on 16 vCPUs (Intel Xeon).", "r²SCAN+rVV10+SOC single point with band energies, 2 runs (9 atoms, 3×3×3 k-mesh): 9 s (bands at 11 k-points) and 16 s (with a search for the band edges over many further k-points) on 16 vCPUs (Intel Xeon).", "Together these used 22 vCPU-minutes."]}}